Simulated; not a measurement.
{"formula": "CdZnS2", "space_group": "I-42d", "property": "orbital make-up of the electronic states", "method": {"name": "r²SCAN, with Löwdin's projections of the states", "program": "our DFT code", "known_error": "In our tests on 61 crystals, our DFT code and VASP agreed within 0.05 eV on a centre and 1 point on a share nine times in ten, but another choice of orbitals often changes a share by 10 to 60% of itself, and typically moves a centre by 0.1 eV, or by 0.3 for an early metal's d and 0.7 for a metal's p."}, "notes": ["Our DFT code projects the states on free atoms' orbitals, made orthogonal by Löwdin's method, and our own script averages over energy, so counts and shares are approximate.", "A shell's centre is the mean energy of the middle 80% of its filled states, over all its element's atoms, and its marks are the means around their 10% and 90% points. Its count includes its share of the bonds, so a formally empty shell has one too.", "In our tests against measurement (in arXiv:1505.05245 and arXiv:2007.11150), r²SCAN put the d states of Zn and Cd 1.6 to 3.2 eV too high.", "Energies are from the valence-band top, and states are counted down to −17 eV. A shell may have gaps between its marks, so its centre is a mean and needn't be a level. Weight in a distant band can pull a mark far out, and the centre too.", "The shares of the highest filled and the lowest empty state are means over any states that are degenerate with them. Those within 0.3 eV can differ, since a flatter band nearby can outweigh that state.", "The remaining notes are on the crystal's structure and ground state.", "The gap in r²SCAN is typically 20 to 30% too narrow, by our tests."], "caution": "Some of these results are doubtful; see the notes after them.", "structure": {"cell": {"a": 5.661, "c": 11.116}, "sites": [["Cd", "4a", 0, 0, 0], ["Zn", "4b", 0, 0, 0.5], ["S", "8d", 0.2803, 0.25, 0.125]], "relaxed_in": "r²SCAN", "starting_structure": "a calculated one from the Alexandria database"}, "values": {"filled_shells": {"Cd 4d": {"electrons_per_atom": 10.0, "centre_eV": -7.68, "lower_mark_eV": -7.9, "upper_mark_eV": -7.2}, "Zn 3d": {"electrons_per_atom": 10.0, "centre_eV": -5.99, "lower_mark_eV": -6.2, "upper_mark_eV": -5.2}, "S 3p": {"electrons_per_atom": 5.2, "centre_eV": -2.27, "lower_mark_eV": -5.3, "upper_mark_eV": -0.7}}, "shares_within_0.3_eV_of_the_valence_band_top_percent": {"S 3p": 89, "Zn 3d": 5, "Cd 4d": 3, "the rest": 2}, "shares_within_0.3_eV_of_the_conduction_band_bottom_percent": {"S 3p": 8, "the rest": 92}, "shares_of_the_highest_filled_state_percent": {"S 3p": 90, "Zn 3d": 5, "Cd 4d": 4, "the rest": 1}, "shares_of_the_lowest_empty_state_percent": {"S 3p": 1, "the rest": 99}}, "ground_state": {"method": "r²SCAN", "program": "our DFT code", "energy_above_hull_meV_per_atom": 8, "magnetic_order": "none"}, "notes_on_the_results": {"notes": ["The rest of the states lies in shells that aren't named, such as most elements' outer s, or in no orbital, as between the atoms. At the conduction-band bottom it is so large that the named shells are a poor description. Most metals' empty p shells aren't projected on, so their neighbours' counts and shares take in part of that weight."]}, "run_times": {"this_property": ["Our DFT code, r²SCAN single point with density of states (8 atoms, 5×5×5 k-mesh, 11×11×11 k-mesh for the density of states): 13 s on 16 vCPUs (AMD EPYC)."]}}